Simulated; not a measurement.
{"formula": "Nb6VAu", "space_group": "Cmmm", "property": "plasma frequency and Fermi velocity", "method": {"name": "r²SCAN", "program": "The DFT code and BoltzTraP2 26.3.1", "known_error": "In our tests on 28 metals, its plasma frequencies missed the measured ones by 13% in the median and were mostly too high, most of all in the magnets Fe and FeSn, at 1.7 and 2.6 times the measured."}, "notes": ["BoltzTraP2 interpolated the bands from 1768 irreducible k-points. The sums over the Fermi surface are at 300 K, without spin–orbit coupling. The plasma frequency is Drude's, unscreened. All electrons are taken to have one mean free path λ, which isn't calculated. Correlations that make electrons heavier are left out.", "These are the figures of the magnetic order that is given, and can change much with that order.", "The remaining notes are on the crystal's structure and ground state.", "r²SCAN can give a metal moments that are too large, or that the real one lacks, and can choose the wrong order."], "caution": "The crystal's structure or ground state is in some doubt; see the notes after the results.", "structure": {"cell": {"a": 6.623, "b": 9.312, "c": 4.484}, "sites": [["Nb", "4e", 0.25, 0.25, 0], ["Nb", "4h", 0.2285, 0, 0.5], ["Nb", "4j", 0, 0.2531, 0.5], ["V", "2a", 0, 0, 0], ["Au", "2b", 0.5, 0, 0]], "relaxed_in": "r²SCAN", "starting_structure": "a calculated one from the Alexandria database"}, "values": {"plasma_frequency_eV": 4.09, "rms_fermi_velocity_1e5_m_per_s": 3.56, "resistivity_times_mean_free_path_1e-16_ohm_m2": 11.9, "lowest_plasma_frequency_eV": 3.37, "highest_plasma_frequency_eV": 4.75, "resistivity_times_mean_free_path_along_best_axis_1e-16_ohm_m2": 9.53, "resistivity_times_mean_free_path_along_worst_axis_1e-16_ohm_m2": 15.7, "spin_polarisation_of_current_percent": -1}, "ground_state": {"method": "r²SCAN", "program": "dft", "energy_above_hull_meV_per_atom": 63, "magnetic_order": "ferromagnetic", "kind_of_order_is_decided_in_this_method": false}, "notes_on_the_results": {"notes": ["The plasma frequency is 4.75 eV along a, 4.04 along c and 3.37 along b, with a root mean square of 4.09.", "The resistivity times λ is 9.53 × 10⁻¹⁶ Ω m² along a, 11.9 along c and 15.7 along b, with a harmonic mean of 11.9.", "The mean plasma frequency is 2.88 eV for the majority spin and 2.91 eV for the minority spin, which add in squares. In these sums the two spins have 0.51 and 0.37 states per eV and atom, with root-mean-square velocities of 3.29 and 3.91 × 10⁵ m/s. With one relaxation time, the current's spin polarisation is 1%, in favour of the minority spin.", "The remaining notes are on the crystal's structure and ground state.", "The magnetic order is undecided, since the lowest states are too close to rank with confidence."]}, "run_times": {"this_property": ["r²SCAN single point with band energies, 8 runs (8 atoms, 720 k-points, spin-polarised): from 23 s (bands at 320 k-points) to 32 s (bands at 884 k-points) on 16 vCPUs, summing to 3.8 min.", "BoltzTraP2, band interpolation and Boltzmann transport, 4 runs (8 atoms, 16 bands): from 11 s (105 irreducible k-points) to 23 s (1,768 irreducible k-points) on 4 vCPUs, summing to 58 s.", "Together these used 64 vCPU-minutes."]}}